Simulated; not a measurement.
{"material": "amorphous Ge₃₁As₂₈Se₄₁", "family": "infrared chalcogenide glasses", "design": {"base": "Se", "second": "As", "second_percent": 28, "third": "Ge", "third_percent": 31, "fourth": null, "fourth_percent": 0}, "nominal_atomic_percent": {"As": 28.0, "Ge": 31.0, "Se": 41.0}, "method": "A learned potential (a NEP) cooled 6 melts of about 100 atoms (starting temperature 1200 K) at 0.7 K/ps, under 0.3 GPa, and another, PET-MAD, annealed them. r²SCAN+rVV10 then relaxed each glass's atoms and volume at 0 K. The melts were cooled under a load, which was chosen to bring six trial glasses near their measured densities. So fast a quench leaves more disorder than a real glass has, and the composition may really crystallise or unmix. VASP then calculated the cells in r²SCAN+rVV10 at one k-point, without spin. A cell counts as relaxed if no force is over 0.15 eV/Å. A learned potential proposes how the ions follow a strain or a field, and directions in which it slides are pinned. That can leave one cell's modulus a fifth too high. The moduli are Voigt's averages, an upper bound. Neighbours are counted within 0.4 Å of the sum of their covalent radii but not across four-membered rings, and their means are over the atoms. The mean bond length averages each kind of bond's median. The formation energy is from the elements' crystals and molecules, whose runs had their own cutoff and k-meshes, with no correction. The electrons' responses are plain r²SCAN's. The spectrum is of independent electrons on a finer mesh, with the empty bands raised by HSE06's shift. Tauc's line is fitted where α is 100,000 to 400,000 per cm. The index is at 1550 nm, from that spectrum alone. The index leaves out the defects' absorption, below the Tauc gap or under 0.25 eV in r²SCAN. A nearly gapless cell's index can be a fifth from the others'.", "check_against_measurements": {"summary": "Against measurements on chalcogenide films and glasses, this method's mean error, and its root-mean-square error in a change, were: density 3% low and 4% (32 cases, and 1 with no value); Young's modulus 14% low and 20% (32 cases); index 7% high and 11% (18 cases); dielectric constant κ 4% high and 24% (8 cases, and 2 with no value); Tauc gap 22% low and 29% (27 cases). Over amorphous materials of all sorts, they were 1% high and 2% for 50 bond lengths, and 1% high and 13% for 53 coordination numbers. Between like materials the Tauc gap did no better than predicting no change. There were too few cases to judge dielectric constant κ. No formation energy or thermal conductivity was compared.", "properties": {"density": {"bar": "met", "least_change_taken_as_resolved": "10%"}, "Young's modulus": {"bar": "missed, with an error in a change of 20%, against a bar of 13% and 44% for predicting no change", "least_change_taken_as_resolved": "22%"}, "refractive index": {"bar": "missed, with an error in a change of 11%, against a bar of 3.5% and 22% for predicting no change", "least_change_taken_as_resolved": "13%"}, "mean bond length": {"bar": "missed, with an error in a change of 2.7% among films, against a bar of 2% and 22% for predicting no change", "least_change_taken_as_resolved": "4%"}, "mean coordination number": {"bar": "missed, with an error in a change of 13% (15% among films), against a bar of 10% and 69% for predicting no change", "least_change_taken_as_resolved": "17%"}}, "failed": {"Tauc gap, between like materials": "an error in a change of 29%, against a bar of 9% and 24% for predicting no change"}}, "remarks": ["Tauc's line is fitted to the cells' mean r²SCAN spectrum of independent electrons, raised by that much, where α is 100,000 to 400,000 cm⁻¹."], "density_g_per_cm3": {"mean": 4.572, "standard_error": 0.029, "cells": 6}, "youngs_modulus_gpa": {"mean": 25.354, "standard_error": 1.19, "cells": 6}, "refractive_index": {"mean": 3.16, "standard_error": 0.052, "cells": 4}, "static_dielectric_constant": {"mean": 14.453, "standard_error": 1.181, "cells": 4}, "tauc_gap_ev": {"mean": 1.122, "standard_error": 0.067, "cells": 4}, "mean_coordination": {"mean": 2.893, "standard_error": 0.011, "cells": 6}, "mean_bond_length_angstrom": {"mean": 2.441, "standard_error": 0.002, "cells": 6}, "formation_energy_ev_per_atom": {"mean": -0.073, "standard_error": 0.002, "cells": 6}, "reuss_lower_bound_on_youngs_modulus_gpa": 22.69, "neighbours": {"As": {"As": {"number": 1.44, "median_distance_angstrom": 2.496}, "Ge": {"number": 1.137, "median_distance_angstrom": 2.481}, "Se": {"number": 0.464, "median_distance_angstrom": 2.415}}, "Ge": {"As": {"number": 1.027, "median_distance_angstrom": 2.481}, "Ge": {"number": 0.398, "median_distance_angstrom": 2.529}, "Se": {"number": 2.371, "median_distance_angstrom": 2.405}}, "Se": {"As": {"number": 0.317, "median_distance_angstrom": 2.415}, "Ge": {"number": 1.793, "median_distance_angstrom": 2.405}}}, "spectrum": {"note": "Near and below the gap it includes the defect states that so fast a quench leaves.", "photon_energy_ev": [0.1, 0.6, 1.1, 1.6, 2.1, 2.6, 3.1, 3.6, 4.1], "epsilon_2": [0.0, 0.285, 0.946, 2.392, 4.619, 7.072, 8.459, 9.686, 10.326]}, "notes_on_the_results": {"remarks": ["HSE06's highest filled and lowest empty levels at Γ, which may be a defect's, lie 1.04, 0.67, 1.45, 0.94 eV apart in the cells. It puts the six levels on each side of the gap 0.42 eV further apart, on average, than r²SCAN does.", "The cells' own indices are 3.140, 3.197, 3.025, 3.271, and those cells' mean density is 4.555 g/cm³."]}, "run_times": ["melt and quench on a learned NEP in LAMMPS, and an anneal on PET-MAD-S 1.6, 6 runs (100 atoms): 969 to 1,004 s each on 4 vCPUs (AMD EPYC).", "r²SCAN+rVV10 relaxation in VASP, 6 runs (100 atoms): 350 to 1,222 s each on 16 vCPUs (AMD EPYC, Intel Xeon).", "r²SCAN response to a field in VASP, 4 runs (100 atoms): 1,641 to 2,523 s each on 16 vCPUs (AMD EPYC, Intel Xeon).", "r²SCAN+rVV10 force constants in VASP, 4 runs (100 atoms): 424 to 540 s each on 16 vCPUs (AMD EPYC, Intel Xeon).", "r²SCAN+rVV10 elastic constants in VASP, 6 runs (100 atoms): 616 to 1,105 s each on 16 vCPUs (AMD EPYC, Intel Xeon).", "HSE06 levels in VASP, 4 runs (100 atoms): 119 to 203 s each on 16 vCPUs (AMD EPYC, Intel Xeon).", "r²SCAN optical spectrum in VASP, 4 runs (100 atoms): 379 to 738 s each on 16 vCPUs (AMD EPYC)."]}